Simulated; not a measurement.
{"formula": "Ba3Sc2Sb4", "space_group": "C2/m", "property": "orbital make-up of the electronic states", "method": {"name": "r²SCAN+rVV10, with Löwdin's projections of the states", "program": "our DFT code", "known_error": "In our tests on 61 crystals, our DFT code and VASP agreed within 0.05 eV on a centre and 1 point on a share nine times in ten, but another choice of orbitals often changes a share by 10 to 60% of itself, and typically moves a centre by 0.1 eV, or by 0.3 for an early metal's d and 0.7 for a metal's p."}, "notes": ["Our DFT code projects the states on free atoms' orbitals, made orthogonal by Löwdin's method, and our own script averages over energy, so counts and shares are approximate.", "A shell's centre is the mean energy of the middle 80% of its filled states, over all its element's atoms, and its marks are the means around their 10% and 90% points. Its count includes its share of the bonds, so a formally empty shell has one too.", "Energies are from the valence-band top, and states are counted down to −17 eV. A shell may have gaps between its marks, so its centre is a mean and needn't be a level. Weight in a distant band can pull a mark far out, and the centre too.", "The shares of the highest filled and the lowest empty state are means over any states that are degenerate with them. Those within 0.3 eV can differ, since a flatter band nearby can outweigh that state.", "The rest of the states lies in shells that aren't named, such as most elements' outer s, or in no orbital, as between the atoms. Most metals' empty p shells aren't projected on, so their neighbours' counts and shares take in part of that weight.", "The empty d shell of Ba is projected on for the shares, and not for the counts.", "The d shells of Ba and Sc are wide enough to take in part of the neighbours' states, so their weight in the filled states can be too high.", "These states are calculated without spin–orbit coupling, which would split Ba 5p and Sb 5p."], "caution": "The crystal's structure or ground state is in some doubt; see the notes after the results.", "values": {"filled_shells": {"Ba 5p": {"electrons_per_atom": 6.0, "centre_eV": -14.01, "lower_mark_eV": -14.3, "upper_mark_eV": -13.5}, "Sc 3d": {"electrons_per_atom": 1.7, "centre_eV": -1.99, "lower_mark_eV": null, "upper_mark_eV": -0.7}, "Sb 5s": {"electrons_per_atom": 1.7, "centre_eV": -8.89, "lower_mark_eV": -9.5, "upper_mark_eV": -7.7}, "Sb 5p": {"electrons_per_atom": 4.5, "centre_eV": -2.05, "lower_mark_eV": -3.2, "upper_mark_eV": -1.0}}, "shares_within_0.3_eV_of_the_valence_band_top_percent": {"Sb 5p": 54, "Sc 3d": 26, "Ba 5d": 14, "Sb 5s": 1, "the rest": 6}, "shares_within_0.3_eV_of_the_conduction_band_bottom_percent": {"Sc 3d": 69, "Ba 5d": 19, "Sb 5p": 5, "the rest": 7}, "shares_of_the_highest_filled_state_percent": {"Sb 5p": 57, "Sc 3d": 30, "Ba 5d": 9, "Sb 5s": 1, "the rest": 4}, "shares_of_the_lowest_empty_state_percent": {"Sc 3d": 70, "Ba 5d": 22, "Sb 5p": 2, "the rest": 6}}, "structure": {"cell": {"a": 18.062, "b": 4.738, "c": 8.402, "beta": 111.35}, "sites": [["Ba", "2a", 0, 0, 0], ["Ba", "4i", 0.1241, 0, 0.5438], ["Sc", "4i", 0.3262, 0, 0.017], ["Sb", "4i", 0.2174, 0, 0.2008], ["Sb", "4i", 0.4752, 0, 0.2705]], "relaxed_in": "r²SCAN+rVV10", "starting_structure": "a calculated one from the Alexandria database"}, "ground_state": {"method": "r²SCAN+rVV10", "program": "our DFT code", "energy_above_hull_meV_per_atom": 74, "magnetic_order": "none"}, "notes_on_the_results": {"notes": ["Part of Sc 3d lies far down, among the s bands, which pull its lower mark down to −5.6 eV, so that isn't given as a value.", "The highest energy at which Ba 5p holds most of the states is −13.39 eV, and the next band begins 3.60 eV above that.", "The remaining notes are on the crystal's structure and ground state.", "In r²SCAN+rVV10, a gap as narrow as this crystal's is often half the real one, or less."]}, "run_times": {"this_property": ["Our DFT code, r²SCAN+rVV10 single point with density of states, 2 runs (9 atoms, 196 k-points, 1,008-point k-mesh for the density of states): 50 s each on 16 vCPUs (AMD EPYC).", "Of these, the runs added for the analysis of the shells (methods run: r²SCAN+rVV10) used 13 vCPU-minutes.", "Of these, the runs added for the analysis of the band edges (methods run: r²SCAN+rVV10) used 13 vCPU-minutes.", "A calculation may also rest on runs that weren't added for it."]}}